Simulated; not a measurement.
{"formula": "CeAg2In", "space_group": "Fm-3m", "property": "orbital make-up of the electronic states", "method": {"name": "r²SCAN, with Löwdin's projections of the states", "program": "our DFT code", "known_error": "In our tests on 61 crystals, our DFT code and VASP agreed within 0.05 eV on a centre and 1 point on a share nine times in ten, but another choice of orbitals often changes a share by 10 to 60% of itself, and typically moves a centre by 0.1 eV, or by 0.3 for an early metal's d and 0.7 for a metal's p."}, "notes": ["Our DFT code projects the states on free atoms' orbitals, made orthogonal by Löwdin's method, and our own script averages over energy, so counts and shares are approximate.", "A shell's centre is the mean energy of the middle 80% of its filled states, over all its element's atoms, and its marks are the means around their 10% and 90% points. Its count includes its share of the bonds, so a formally empty shell has one too.", "Energies are from the Fermi level, and states are counted down to −12 eV, or −17 for Ce 5d, In 5s and In 5p. A shell may have gaps between its marks, so its centre is a mean and needn't be a level. Weight in a distant band can pull a mark far out, and the centre too.", "Densities of states are of both spins, and are converged to about 5%, except beside narrow peaks and in dips. Those at the Fermi level are averaged over about 0.1 eV, so beside a steep edge they take in its tail.", "The rest of the states lies in shells that aren't named, such as most elements' outer s, or in no orbital, as between the atoms. Most metals' empty p shells aren't projected on, so their neighbours' counts and shares take in part of that weight.", "The d shell of Ce is wide enough to take in part of the neighbours' states, so its weight in the filled states and at the Fermi level can be too high.", "These states are calculated without spin–orbit coupling, which would split Ce 4f and In 5p.", "The remaining notes are on the crystal's structure and ground state.", "r²SCAN leaves the 4f electron of trivalent Ce at the Fermi level, which can make an insulator a metal. A partly filled 4f shell has several states in r²SCAN, and a calculation can end in one that is up to 0.1 eV per atom above the lowest.", "r²SCAN can give a metal moments that are too large, or that the real one lacks, and can choose the wrong order."], "caution": "The crystal's structure or ground state is in some doubt; see the notes after the results.", "structure": {"cell": {"a": 7.136}, "sites": [["Ce", "4a", 0, 0, 0], ["Ag", "8c", 0.25, 0.25, 0.25], ["In", "4b", 0.5, 0.5, 0.5]], "relaxed_in": "r²SCAN", "starting_structure": "a measured one from the Crystallography Open Database"}, "values": {"filled_shells": {"Ce 5d": {"electrons_per_atom": 2.5, "centre_eV": -2.16, "lower_mark_eV": -5.8, "upper_mark_eV": -0.3}, "Ce 4f": {"electrons_per_atom": 1.1, "centre_eV": -0.34, "lower_mark_eV": -1.6, "upper_mark_eV": -0.2}, "Ag 4d": {"electrons_per_atom": 9.7, "centre_eV": -4.94, "lower_mark_eV": -5.4, "upper_mark_eV": -4.3}, "In 5s": {"electrons_per_atom": 1.3, "centre_eV": -5.54, "lower_mark_eV": -6.9, "upper_mark_eV": -2.1}, "In 5p": {"electrons_per_atom": 2.5, "centre_eV": -1.94, "lower_mark_eV": -5.1, "upper_mark_eV": -0.3}}, "states_at_the_fermi_level_per_eV_per_atom": 0.43, "mean_states_per_eV_per_atom_in_ranges_from_the_fermi_level": {"−1.5 to 0 eV": 0.67, "−0.3 to 0 eV": 0.87, "0 to 0.3 eV": 0.34, "0 to 1.5 eV": 1.17}, "shares_at_the_fermi_level_percent": {"Ce 5d": 39, "Ce 4f": 24, "In 5p": 23, "Ag 4d": 5, "In 5s": 1, "the rest": 8}, "states_at_the_fermi_level_per_eV_per_atom_of_its_element": {"Ce 5d": 0.67, "Ce 4f": 0.42, "Ag 4d": 0.045, "In 5s": 0.013, "In 5p": 0.4}}, "ground_state": {"method": "r²SCAN", "program": "our DFT code", "energy_above_hull_meV_per_atom": 0, "magnetic_order": "antiferromagnetic", "kind_of_order_is_decided_in_this_method": false}, "notes_on_the_results": {"notes": ["Within 1.5 eV of the Fermi level the density of states, per eV and atom and averaged over about 0.1 eV, is highest (4.92) at the upper end of that range. Within 1.5 eV of the Fermi level it is lowest (0.31) at +0.25 eV.", "The remaining notes are on the crystal's structure and ground state.", "The magnetic order is undecided, since the states that were compared may fill their orbitals differently."]}, "run_times": {"this_property": ["Our DFT code, r²SCAN single point with density of states (8 atoms, 245 k-points, 1,521-point k-mesh for the density of states, spin-polarised): 23 s on 16 vCPUs (AMD EPYC)."]}}